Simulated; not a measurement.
{"material": "Sb on AlP(110)", "family": "semiconductors under one contact", "design": {"semiconductor": "AlP", "face": "(110)", "contact": "Sb"}, "name": "Sb on AlP(110)", "semiconductor": "AlP", "semiconductor_face": "(110)", "contact": "Sb", "contact_structure": "arsenic type", "contact_space_group": "R-3m", "spin": "none, so any magnetic order is left out", "terminating_element": null, "segregated_element": null, "method": "Periodic cells of alternating semiconductor and contact, each with two interfaces and its own orientation of the contact, which takes the strain. The learned potential PET-MAD chose each cell's endings and arrangement. Our DFT code then relaxed all but the semiconductor's middle in r²SCAN (PAW, 480 eV). A barrier joins r²SCAN's Fermi level to the bulk's HSE06 band edges through the electrostatic potential in that middle, with spin–orbit coupling in the valence edge. It and the interface energy are means of the cell's two interfaces. The interface energy is against the bulk semiconductor and the strained contact, whose strain energy is the learned potential's, at the chemical potentials given, which are in the middle of any range that is left free, and against the pure element for any added atoms. That with no reservoir has each cell at the potentials that favour it least, of those that the two crystals allow. A relaxation has settled once its forces are under 0.12 eV/Å and the next step promises under 0.03 eV, or once they are under 0.35 eV/Å and two steps have gained under 0.03 eV.", "check_against_measurements": {"summary": "The calculated electron barriers were compared with 84 published values, for cleanly laid metals and a few silicides on 16 semiconductors, and their difference between two semiconductors under one contact was 0.42 eV off (root mean square), or 0.38 eV without two partly finished cases. Diamond, SiC, GaN and ZnO were then set aside, as their barriers had been 0.6 to 1.2 eV off in separate checks of changing the contact, and on the other eleven it was 0.30 eV off, against 0.58 eV for predicting none, with barriers that were 0.16 eV too low on average, and nearly 0.4 eV on ZnS, ZnTe and CdTe. The difference between two contacts on one III–V crystal was worse than predicting none, and so was that between two nitrides or other such compounds on Si or Ge. On Ge, counting a later comparison, six of the seven contacts that were calculated under 0.35 eV measure 0.49 to 0.60. The ordered alloys, InAs, GaSb, AlSb, AlP, BP, BAs, BeTe, CdSe, the polar faces of CdS, compound contacts on any of these but Si and Ge, hole barriers, interface energies and the effect of changing the face are unchecked.", "properties": {"electron barrier": {"bar": "missed, with an error in a change of 0.42 eV, against a bar of 0.40 and 1.50 for predicting no change, once two partly finished cases are counted", "least_change_taken_as_resolved": "0.45 eV"}}, "failed": {"a barrier's change between two contacts on one III–V crystal": "an error in a change of 0.22 eV, against a bar of 0.40 and 0.17 for predicting no change", "a barrier's change between two nitrides or other such compounds on Si or Ge": "an error in a change of 0.36 eV, against a bar of 0.40 and 0.26 for predicting no change"}}, "notes": ["every interface is clean and at 0 K; the search lets the outer 3 to 4 Å of each crystal mix, which for a reactive metal can take up most or all of the contact, as that may be only 11 Å thick", "the search is short and can miss the lowest arrangement, and the barriers have no image lowering or band bending", "the k-mesh is shifted to leave out the zone's centre, so states at a band's very edge aren't sampled; a negative barrier means that the Fermi level lies in the band, and its size is rough", "VASP supplied the band edges' small steps from the k-mesh to the true extrema, and the spin–orbit shift"], "electron_barrier_eV": 0.7, "hole_barrier_eV": 1.56, "hse06_band_gap_eV": 2.26, "interface_energy_J_per_m2": 0.77, "interface_energy_with_no_reservoir_J_per_m2": 0.81, "values_are": "means over the cells", "cells_without_a_result": 0, "barrier_standard_error_eV": 0.08, "barrier_standard_error_is": "from these cells' scatter", "chemical_potentials_against_the_elements_eV": {"Al": -0.75, "P": -0.75, "Sb": 0.0}, "cells": [{"contact_face": "(10-11)", "contact_strains_percent": [2.5, -6.3], "area_angstrom2": 84.7, "formula": "Al56P56Sb37", "electron_barrier_eV": 0.57, "hole_barrier_eV": 1.69, "interface_energy_J_per_m2": 0.69, "rough_electron_barriers_at_the_semiconductors_upper_and_lower_faces_from_the_field_in_its_middle_eV": [0.5, 0.64], "k_mesh": [4, 2, 1], "largest_force_eV_per_angstrom": 0.089, "relaxation_settled": true, "thickest_mixed_layer_angstrom": 0.0, "contact_atoms": 37, "contact_atoms_over_3.6_angstrom_from_the_semiconductors": 21, "structure_from_the_learned_potential": {"lattice_angstrom": [[-7.738, 0.0, 0.0], [-3.869, -10.944, 0.0], [-2.225, 2.121, 42.462]], "species": ["Sb", "Sb", "Sb", "Sb", "Sb", "Sb", "Sb", "Sb", "Al", "Al", "Al", "Al", "P", "P", "P", "P", "P", "P", "P", "P", "Al", "Al", "Al", "Al", "Al", "Al", "Al", "Al", "P", "P", "P", "P", "Al", "P", "Al", "P", "Al", "P", "Al", "P", "Al", "P", "Al", "P", "Al", "P", "Al", "P", "Al", "P", "Al", "P", "Al", "P", "Al", "P", "Al", "P", "Al", "P", "Al", "P", "Al", "P", "Al", "P", "Al", "P", "Al", "P", "Al", "P", "Al", "P", "Al", "P", "Al", "P", "Al", "P", "Al", "P", "Al", "P", "Al", "P", "Al", "P", "P", "P", "P", "P", "Al", "Al", "Al", "Al", "Al", "Al", "Al", "Al", "P", "P", "P", "P", "P", "P", "Al", "P", "Al", "Al", "P", "Al", "Al", "P", "P", "Al", "P", "P", "Al", "Al", "Sb", "Sb", "Sb", "Sb", "Sb", "Sb", "Sb", "Sb", "Sb", "Sb", "Sb", "Sb", "Sb", "Sb", "Sb", "Sb", "Sb", "Sb", "Sb", "Sb", "Sb", "Sb", "Sb", "Sb", "Sb", "Sb", "Sb", "Sb", "Sb"], "cartesian_positions_angstrom": [[-5.82, -9.334, -14.077], [-5.779, -3.852, -14.07], [-9.614, -9.327, -14.062], [-1.917, -3.851, -14.077], [-3.85, -5.905, -14.03], [-7.714, -0.399, -14.007], [-3.855, -0.472, -13.957], [-7.719, -5.9, -13.969], [-5.796, -8.232, -11.617], [-5.79, -2.765, -11.61], [-9.66, -8.231, -11.608], [-1.927, -2.764, -11.614], [-3.857, -6.852, -11.59], [-7.727, -1.373, -11.598], [-3.858, -1.386, -11.53], [-7.727, -6.841, -11.555], [-5.795, -9.575, -9.677], [-1.926, -4.107, -9.675], [-5.794, -4.106, -9.672], [-9.665, -9.577, -9.672], [-3.861, -5.463, -9.672], [-7.731, 0.017, -9.674], [-3.86, 0.018, -9.639], [-7.73, -5.452, -9.647], [-5.795, -8.205, -7.734], [-1.929, -2.734, -7.734], [-5.797, -2.733, -7.732], [-9.67, -8.205, -7.732], [-3.862, -6.838, -7.744], [-7.733, -1.369, -7.752], [-7.732, -6.845, -7.736], [-3.862, -1.37, -7.728], [-7.735, -5.472, -5.796], [-9.671, -9.578, -5.807], [-3.866, -5.471, -5.799], [-5.799, -9.577, -5.809], [-3.866, 0.004, -5.792], [-5.801, -4.105, -5.808], [0.003, -0.002, -5.802], [-1.93, -4.106, -5.808], [-5.804, -2.736, -3.869], [-7.738, -6.84, -3.869], [-1.935, -2.736, -3.869], [-3.869, -6.84, -3.869], [-5.804, -8.208, -3.869], [-3.869, -1.368, -3.869], [-9.673, -8.208, -3.869], [-7.738, -1.368, -3.869], [-3.869, 0.0, -1.935], [-5.804, -4.104, -1.935], [0.0, 0.0, -1.935], [-1.935, -4.104, -1.935], [-3.869, -5.472, -1.935], [-5.804, -9.576, -1.935], [-7.738, -5.472, -1.935], [-9.673, -9.576, -1.935], [-5.804, -8.208, 0.0], [-3.869, -1.368, 0.0], [-9.673, -8.208, 0.0], [-7.738, -1.368, 0.0], [-1.935, -2.736, 0.0], [-3.869, -6.84, 0.0], [-5.804, -2.736, 0.0], [-7.738, -6.84, 0.0], [-3.869, -5.472, 1.935], [-5.804, -9.576, 1.935], [-7.738, -5.472, 1.935], [-9.673, -9.576, 1.935], [0.0, 0.0, 1.935], [-1.935, -4.104, 1.935], [-3.869, 0.0, 1.935], [-5.804, -4.104, 1.935], [-1.935, -2.736, 3.869], [-3.869, -6.84, 3.869], [-5.804, -2.736, 3.869], [-7.738, -6.84, 3.869], [-9.673, -8.208, 3.869], [-7.738, -1.368, 3.869], [-5.804, -8.208, 3.869], [-3.869, -1.368, 3.869], [-0.004, -0.004, 5.801], [-1.938, -4.108, 5.81], [-3.872, -0.003, 5.801], [-5.806, -4.108, 5.808], [-7.742, -5.473, 5.795], [-9.677, -9.583, 5.806], [-3.873, -5.475, 5.801], [-5.806, -9.581, 5.81], [-7.744, -6.855, 7.727], [-7.745, -1.376, 7.743], [-3.875, -6.85, 7.743], [-3.873, -1.372, 7.744], [-1.942, -2.74, 7.736], [-5.808, -2.737, 7.731], [-5.808, -8.217, 7.738], [-9.681, -8.217, 7.731], [-7.747, -5.48, 9.635], [-7.749, -0.014, 9.67], [-3.878, -5.481, 9.664], [-3.878, -0.005, 9.669], [-5.811, -4.121, 9.667], [-1.945, -4.121, 9.679], [-9.684, -9.591, 9.677], [-5.81, -9.587, 9.692], [-7.75, -6.862, 11.571], [-7.752, -1.406, 11.603], [-5.81, -2.738, 11.577], [-3.884, -1.38, 11.61], [-1.958, -2.733, 11.591], [-5.801, -8.2, 11.605], [-3.878, -6.844, 11.618], [-9.697, -8.203, 11.584], [-7.765, -5.422, 13.41], [-5.798, -4.132, 13.5], [-5.792, -9.629, 13.511], [-7.739, -0.097, 13.552], [-9.702, -9.621, 13.482], [-1.979, -4.109, 13.533], [-3.884, -0.047, 13.555], [-3.886, -5.55, 13.586], [-7.794, -6.924, 15.658], [-5.754, -3.176, 15.922], [-5.714, -8.799, 15.961], [-9.836, -8.832, 15.943], [-1.966, -3.138, 15.952], [-7.713, -1.156, 16.035], [-3.878, -1.045, 16.027], [-3.891, -6.615, 16.071], [-7.548, -5.162, 17.843], [-6.039, -2.835, 19.727], [-2.14, -0.75, 19.673], [-9.904, -9.495, 19.705], [-6.201, -7.164, 19.628], [-9.916, -5.145, 19.728], [-4.653, -9.625, 21.203], [-8.668, -7.318, 21.237], [-4.938, -5.073, 21.203], [-8.62, -2.926, 21.179], [-4.674, -0.683, 21.194], [-3.452, -2.903, 23.449], [-7.381, -0.65, 23.415], [-7.331, -9.471, 23.444], [-3.465, -7.267, 23.421], [-7.271, -5.095, 23.423], [-9.906, -9.437, 24.897], [-6.011, -7.294, 24.934], [-9.908, -5.102, 24.907], [-6.013, -2.916, 24.911], [-2.161, -0.72, 24.963]]}, "structure_relaxed_in_r2scan": {"lattice_angstrom": [[-7.738, 0.0, 0.0], [-3.869, -10.944, 0.0], [-2.203, 2.078, 42.492]], "species": ["Sb", "Sb", "Sb", "Sb", "Sb", "Sb", "Sb", "Sb", "Al", "Al", "Al", "Al", "P", "P", "P", "P", "P", "P", "P", "P", "Al", "Al", "Al", "Al", "Al", "Al", "Al", "Al", "P", "P", "P", "P", "Al", "P", "Al", "P", "Al", "P", "Al", "P", "Al", "P", "Al", "P", "Al", "P", "Al", "P", "Al", "P", "Al", "P", "Al", "P", "Al", "P", "Al", "P", "Al", "P", "Al", "P", "Al", "P", "Al", "P", "Al", "P", "Al", "P", "Al", "P", "Al", "P", "Al", "P", "Al", "P", "Al", "P", "Al", "P", "Al", "P", "Al", "P", "Al", "P", "P", "P", "P", "P", "Al", "Al", "Al", "Al", "Al", "Al", "Al", "Al", "P", "P", "P", "P", "P", "P", "Al", "P", "Al", "Al", "P", "Al", "Al", "P", "P", "Al", "P", "P", "Al", "Al", "Sb", "Sb", "Sb", "Sb", "Sb", "Sb", "Sb", "Sb", "Sb", "Sb", "Sb", "Sb", "Sb", "Sb", "Sb", "Sb", "Sb", "Sb", "Sb", "Sb", "Sb", "Sb", "Sb", "Sb", "Sb", "Sb", "Sb", "Sb", "Sb"], "cartesian_positions_angstrom": [[-5.832, -9.351, -14.085], [-5.78, -3.871, -14.084], [-9.618, -9.341, -14.08], [-1.93, -3.867, -14.089], [-3.853, -5.904, -14.027], [-7.72, -0.381, -14.002], [-3.862, -0.467, -13.958], [-7.726, -5.879, -13.962], [-5.796, -8.242, -11.632], [-5.789, -2.774, -11.627], [-9.659, -8.241, -11.628], [-1.925, -2.77, -11.63], [-3.858, -6.862, -11.599], [-7.726, -1.38, -11.611], [-3.858, -1.395, -11.543], [-7.727, -6.854, -11.566], [-5.794, -9.576, -9.678], [-1.925, -4.107, -9.678], [-5.796, -4.107, -9.674], [-9.665, -9.578, -9.676], [-3.861, -5.466, -9.692], [-7.73, 0.01, -9.693], [-3.86, 0.014, -9.661], [-7.73, -5.46, -9.667], [-5.794, -8.205, -7.747], [-1.929, -2.734, -7.748], [-5.798, -2.733, -7.746], [-9.671, -8.206, -7.746], [-3.863, -6.834, -7.749], [-7.733, -1.366, -7.755], [-7.733, -6.844, -7.74], [-3.863, -1.367, -7.734], [-7.735, -5.472, -5.808], [-9.672, -9.574, -5.806], [-3.866, -5.471, -5.81], [-5.799, -9.573, -5.807], [-3.866, 0.003, -5.804], [-5.801, -4.101, -5.806], [0.003, -0.002, -5.813], [-1.931, -4.102, -5.807], [-5.804, -2.736, -3.869], [-7.738, -6.84, -3.869], [-1.935, -2.736, -3.869], [-3.869, -6.84, -3.869], [-5.804, -8.208, -3.869], [-3.869, -1.368, -3.869], [-9.673, -8.208, -3.869], [-7.738, -1.368, -3.869], [-3.869, 0.0, -1.935], [-5.804, -4.104, -1.935], [0.0, 0.0, -1.935], [-1.935, -4.104, -1.935], [-3.869, -5.472, -1.935], [-5.804, -9.576, -1.935], [-7.738, -5.472, -1.935], [-9.673, -9.576, -1.935], [-5.804, -8.208, 0.0], [-3.869, -1.368, 0.0], [-9.673, -8.208, 0.0], [-7.738, -1.368, 0.0], [-1.935, -2.736, 0.0], [-3.869, -6.84, 0.0], [-5.804, -2.736, 0.0], [-7.738, -6.84, 0.0], [-3.869, -5.472, 1.935], [-5.804, -9.576, 1.935], [-7.738, -5.472, 1.935], [-9.673, -9.576, 1.935], [0.0, 0.0, 1.935], [-1.935, -4.104, 1.935], [-3.869, 0.0, 1.935], [-5.804, -4.104, 1.935], [-1.935, -2.736, 3.869], [-3.869, -6.84, 3.869], [-5.804, -2.736, 3.869], [-7.738, -6.84, 3.869], [-9.673, -8.208, 3.869], [-7.738, -1.368, 3.869], [-5.804, -8.208, 3.869], [-3.869, -1.368, 3.869], [-0.004, -0.005, 5.807], [-1.939, -4.105, 5.809], [-3.872, -0.005, 5.809], [-5.806, -4.105, 5.807], [-7.742, -5.474, 5.804], [-9.677, -9.58, 5.804], [-3.873, -5.478, 5.809], [-5.807, -9.578, 5.808], [-7.744, -6.848, 7.734], [-7.745, -1.372, 7.744], [-3.875, -6.848, 7.747], [-3.874, -1.368, 7.749], [-1.942, -2.74, 7.749], [-5.808, -2.738, 7.744], [-5.809, -8.218, 7.75], [-9.679, -8.218, 7.744], [-7.746, -5.473, 9.66], [-7.748, -0.01, 9.686], [-3.878, -5.474, 9.68], [-3.877, -0.006, 9.694], [-5.809, -4.109, 9.68], [-1.945, -4.11, 9.687], [-9.683, -9.584, 9.685], [-5.81, -9.581, 9.697], [-7.75, -6.853, 11.583], [-7.751, -1.405, 11.602], [-5.809, -2.743, 11.62], [-3.882, -1.376, 11.629], [-1.954, -2.739, 11.626], [-5.797, -8.194, 11.628], [-3.876, -6.831, 11.62], [-9.698, -8.198, 11.609], [-7.764, -5.44, 13.46], [-5.8, -4.141, 13.534], [-5.785, -9.624, 13.51], [-7.743, -0.103, 13.565], [-9.708, -9.626, 13.484], [-1.972, -4.118, 13.559], [-3.879, -0.024, 13.58], [-3.881, -5.543, 13.606], [-7.802, -6.957, 15.672], [-5.687, -3.145, 15.934], [-5.687, -8.816, 15.955], [-9.873, -8.863, 15.94], [-2.011, -3.142, 15.97], [-7.716, -1.18, 16.035], [-3.86, -0.924, 16.065], [-3.894, -6.601, 16.084], [-7.492, -5.094, 17.695], [-6.029, -2.845, 19.719], [-2.14, -0.735, 19.674], [-9.911, -9.505, 19.683], [-6.142, -7.21, 19.596], [-9.931, -5.117, 19.607], [-4.711, -9.534, 21.152], [-8.666, -7.295, 21.132], [-4.903, -5.091, 21.161], [-8.629, -2.946, 21.139], [-4.687, -0.684, 21.191], [-3.452, -2.895, 23.491], [-7.368, -0.66, 23.443], [-7.329, -9.48, 23.466], [-3.454, -7.265, 23.44], [-7.28, -5.082, 23.429], [-9.911, -9.439, 24.925], [-6.027, -7.294, 24.933], [-9.895, -5.096, 24.934], [-6.038, -2.905, 24.932], [-2.177, -0.707, 24.986]]}}, {"contact_face": "(0001)", "contact_strains_percent": [2.9, 0.9], "area_angstrom2": 84.7, "formula": "Al52P51Sb33", "electron_barrier_eV": 0.56, "hole_barrier_eV": 1.7, "interface_energy_J_per_m2": 0.74, "rough_electron_barriers_at_the_semiconductors_upper_and_lower_faces_from_the_field_in_its_middle_eV": [0.61, 0.51], "k_mesh": [4, 2, 1], "largest_force_eV_per_angstrom": 0.04, "relaxation_settled": true, "thickest_mixed_layer_angstrom": 0.0, "contact_atoms": 33, "contact_atoms_over_3.6_angstrom_from_the_semiconductors": 20, "structure_from_the_learned_potential": {"lattice_angstrom": [[-7.738, 0.0, 0.0], [-3.869, -10.944, 0.0], [-2.524, -1.572, 39.382]], "species": ["Sb", "Sb", "Sb", "Sb", "Sb", "Sb", "Sb", "Sb", "Al", "Al", "Al", "Al", "P", "P", "P", "P", "P", "P", "P", "P", "Al", "Al", "Al", "Al", "Al", "Al", "Al", "Al", "P", "P", "P", "P", "Al", "P", "Al", "P", "Al", "P", "Al", "P", "Al", "P", "Al", "P", "Al", "P", "Al", "P", "Al", "P", "Al", "P", "Al", "P", "Al", "P", "Al", "P", "Al", "P", "Al", "P", "Al", "P", "Al", "P", "Al", "P", "Al", "P", "Al", "P", "Al", "P", "Al", "P", "Al", "P", "Al", "P", "Al", "P", "Al", "P", "Al", "P", "Al", "P", "P", "P", "P", "P", "Al", "Al", "Al", "Al", "Al", "Al", "Al", "Al", "P", "P", "P", "P", "P", "P", "Al", "P", "Al", "Al", "Al", "Sb", "Sb", "Sb", "Sb", "Sb", "Sb", "Sb", "Sb", "Sb", "Sb", "Sb", "Sb", "Sb", "Sb", "Sb", "Sb", "Sb", "Sb", "Sb", "Sb", "Sb", "Sb", "Sb", "Sb", "Sb"], "cartesian_positions_angstrom": [[-5.75, -9.331, -14.076], [-5.786, -3.854, -14.07], [-1.912, -3.852, -14.078], [-9.688, -9.32, -14.069], [-7.721, -5.904, -14.015], [-3.858, -0.397, -14.008], [-7.715, -0.465, -13.966], [-3.852, -5.903, -13.963], [-5.788, -8.232, -11.615], [-9.666, -8.232, -11.61], [-5.795, -2.762, -11.612], [-1.921, -2.761, -11.617], [-7.727, -6.852, -11.585], [-3.858, -1.368, -11.598], [-3.857, -6.841, -11.55], [-7.726, -1.383, -11.538], [-5.795, -9.575, -9.676], [-5.796, -4.103, -9.673], [-1.926, -4.103, -9.677], [-9.665, -9.577, -9.674], [-7.73, -5.458, -9.672], [-3.86, 0.019, -9.674], [-7.731, 0.017, -9.644], [-3.861, -5.448, -9.647], [-5.798, -2.732, -7.732], [-5.801, -8.204, -7.733], [-1.928, -2.732, -7.733], [-9.664, -8.205, -7.732], [-3.863, -1.369, -7.752], [-7.732, -6.837, -7.746], [-7.732, -1.369, -7.73], [-3.863, -6.844, -7.737], [-7.735, -5.471, -5.799], [-9.668, -9.578, -5.807], [-3.866, -5.472, -5.796], [-5.802, -9.577, -5.808], [-3.866, -0.002, -5.802], [-5.799, -4.106, -5.807], [0.003, 0.003, -5.794], [-1.932, -4.106, -5.808], [-5.804, -2.736, -3.869], [-7.738, -6.84, -3.869], [-1.935, -2.736, -3.869], [-3.869, -6.84, -3.869], [-5.804, -8.208, -3.869], [-3.869, -1.368, -3.869], [-9.673, -8.208, -3.869], [-7.738, -1.368, -3.869], [-3.869, 0.0, -1.935], [-5.804, -4.104, -1.935], [0.0, 0.0, -1.935], [-1.935, -4.104, -1.935], [-3.869, -5.472, -1.935], [-5.804, -9.576, -1.935], [-7.738, -5.472, -1.935], [-9.673, -9.576, -1.935], [-5.804, -8.208, 0.0], [-3.869, -1.368, 0.0], [-9.673, -8.208, 0.0], [-7.738, -1.368, 0.0], [-1.935, -2.736, 0.0], [-3.869, -6.84, 0.0], [-5.804, -2.736, 0.0], [-7.738, -6.84, 0.0], [-3.869, -5.472, 1.935], [-5.804, -9.576, 1.935], [-7.738, -5.472, 1.935], [-9.673, -9.576, 1.935], [0.0, 0.0, 1.935], [-1.935, -4.104, 1.935], [-3.869, 0.0, 1.935], [-5.804, -4.104, 1.935], [-1.935, -2.736, 3.869], [-3.869, -6.84, 3.869], [-5.804, -2.736, 3.869], [-7.738, -6.84, 3.869], [-9.673, -8.208, 3.869], [-7.738, -1.368, 3.869], [-5.804, -8.208, 3.869], [-3.869, -1.368, 3.869], [0.006, 0.001, 5.806], [-1.941, -4.112, 5.796], [-3.867, 0.008, 5.797], [-5.81, -4.11, 5.807], [-7.748, -5.472, 5.79], [-9.676, -9.571, 5.813], [-3.88, -5.484, 5.818], [-5.799, -9.577, 5.807], [-7.774, -6.865, 7.705], [-3.841, -1.385, 7.714], [-7.708, -1.359, 7.754], [-3.91, -6.84, 7.785], [-1.895, -2.73, 7.713], [-5.782, -2.736, 7.736], [-5.84, -8.224, 7.751], [-9.716, -8.216, 7.76], [-7.672, -5.489, 9.605], [-3.964, -0.066, 9.665], [-3.802, -5.456, 9.718], [-0.085, -0.01, 9.707], [-1.884, -4.086, 9.644], [-5.79, -4.08, 9.695], [-5.869, -9.588, 9.698], [-9.715, -9.592, 9.708], [-7.357, -6.87, 11.524], [-4.266, -1.505, 11.59], [-2.21, -2.767, 11.6], [-8.139, -1.24, 11.729], [-6.318, -2.845, 11.695], [-9.079, -8.491, 11.735], [-5.528, -8.352, 11.738], [-3.363, -6.775, 12.028], [-7.208, -5.04, 13.334], [-8.12, -10.602, 13.371], [-5.222, -10.354, 13.553], [-2.325, -4.528, 13.628], [-6.371, 0.029, 16.533], [-2.466, -2.188, 16.543], [-6.34, -8.74, 16.556], [-2.496, -6.55, 16.591], [-6.347, -4.309, 16.639], [-7.674, -2.127, 18.077], [-3.794, 0.023, 18.009], [-3.798, -8.76, 18.06], [-7.66, -6.53, 18.046], [-3.741, -4.345, 18.078], [-1.216, 0.032, 20.321], [-8.96, -8.752, 20.331], [-5.101, -6.548, 20.335], [-8.957, -4.36, 20.339], [-5.096, -2.156, 20.339], [-6.384, -4.354, 21.84], [-2.525, -2.144, 21.795], [-6.405, 0.019, 21.833], [-6.403, -8.732, 21.818], [-2.529, -6.558, 21.805]]}, "structure_relaxed_in_r2scan": {"lattice_angstrom": [[-7.738, 0.0, 0.0], [-3.869, -10.944, 0.0], [-2.534, -1.581, 39.399]], "species": ["Sb", "Sb", "Sb", "Sb", "Sb", "Sb", "Sb", "Sb", "Al", "Al", "Al", "Al", "P", "P", "P", "P", "P", "P", "P", "P", "Al", "Al", "Al", "Al", "Al", "Al", "Al", "Al", "P", "P", "P", "P", "Al", "P", "Al", "P", "Al", "P", "Al", "P", "Al", "P", "Al", "P", "Al", "P", "Al", "P", "Al", "P", "Al", "P", "Al", "P", "Al", "P", "Al", "P", "Al", "P", "Al", "P", "Al", "P", "Al", "P", "Al", "P", "Al", "P", "Al", "P", "Al", "P", "Al", "P", "Al", "P", "Al", "P", "Al", "P", "Al", "P", "Al", "P", "Al", "P", "P", "P", "P", "P", "Al", "Al", "Al", "Al", "Al", "Al", "Al", "Al", "P", "P", "P", "P", "P", "P", "Al", "P", "Al", "Al", "Al", "Sb", "Sb", "Sb", "Sb", "Sb", "Sb", "Sb", "Sb", "Sb", "Sb", "Sb", "Sb", "Sb", "Sb", "Sb", "Sb", "Sb", "Sb", "Sb", "Sb", "Sb", "Sb", "Sb", "Sb", "Sb"], "cartesian_positions_angstrom": [[-5.752, -9.349, -14.088], [-5.8, -3.869, -14.085], [-1.912, -3.868, -14.085], [-9.702, -9.342, -14.078], [-7.726, -5.902, -14.013], [-3.862, -0.381, -14.001], [-7.722, -0.464, -13.961], [-3.856, -5.876, -13.954], [-5.79, -8.242, -11.632], [-9.668, -8.242, -11.626], [-5.796, -2.77, -11.628], [-1.923, -2.769, -11.628], [-7.729, -6.861, -11.599], [-3.86, -1.377, -11.611], [-3.86, -6.852, -11.564], [-7.729, -1.392, -11.548], [-5.797, -9.575, -9.679], [-5.796, -4.104, -9.677], [-1.928, -4.104, -9.678], [-9.664, -9.576, -9.675], [-7.731, -5.463, -9.689], [-3.862, 0.012, -9.69], [-7.731, 0.015, -9.66], [-3.862, -5.457, -9.664], [-5.799, -2.731, -7.744], [-5.802, -8.204, -7.745], [-1.929, -2.732, -7.744], [-9.665, -8.203, -7.743], [-3.864, -1.365, -7.754], [-7.733, -6.833, -7.75], [-7.733, -1.366, -7.736], [-3.864, -6.841, -7.74], [-7.735, -5.472, -5.807], [-9.669, -9.573, -5.808], [-3.866, -5.471, -5.804], [-5.802, -9.573, -5.809], [-3.866, -0.002, -5.809], [-5.801, -4.101, -5.808], [0.003, 0.003, -5.802], [-1.932, -4.102, -5.808], [-5.804, -2.736, -3.869], [-7.738, -6.84, -3.869], [-1.935, -2.736, -3.869], [-3.869, -6.84, -3.869], [-5.804, -8.208, -3.869], [-3.869, -1.368, -3.869], [-9.673, -8.208, -3.869], [-7.738, -1.368, -3.869], [-3.869, 0.0, -1.935], [-5.804, -4.104, -1.935], [0.0, 0.0, -1.935], [-1.935, -4.104, -1.935], [-3.869, -5.472, -1.935], [-5.804, -9.576, -1.935], [-7.738, -5.472, -1.935], [-9.673, -9.576, -1.935], [-5.804, -8.208, 0.0], [-3.869, -1.368, 0.0], [-9.673, -8.208, 0.0], [-7.738, -1.368, 0.0], [-1.935, -2.736, 0.0], [-3.869, -6.84, 0.0], [-5.804, -2.736, 0.0], [-7.738, -6.84, 0.0], [-3.869, -5.472, 1.935], [-5.804, -9.576, 1.935], [-7.738, -5.472, 1.935], [-9.673, -9.576, 1.935], [0.0, 0.0, 1.935], [-1.935, -4.104, 1.935], [-3.869, 0.0, 1.935], [-5.804, -4.104, 1.935], [-1.935, -2.736, 3.869], [-3.869, -6.84, 3.869], [-5.804, -2.736, 3.869], [-7.738, -6.84, 3.869], [-9.673, -8.208, 3.869], [-7.738, -1.368, 3.869], [-5.804, -8.208, 3.869], [-3.869, -1.368, 3.869], [0.006, 0.002, 5.812], [-1.941, -4.11, 5.794], [-3.868, 0.008, 5.802], [-5.809, -4.105, 5.807], [-7.746, -5.472, 5.794], [-9.676, -9.567, 5.813], [-3.879, -5.483, 5.822], [-5.8, -9.572, 5.811], [-7.768, -6.857, 7.71], [-3.846, -1.38, 7.718], [-7.714, -1.355, 7.758], [-3.903, -6.839, 7.782], [-1.901, -2.73, 7.717], [-5.786, -2.736, 7.745], [-5.835, -8.221, 7.763], [-9.707, -8.214, 7.767], [-7.678, -5.488, 9.619], [-3.958, -0.066, 9.676], [-3.798, -5.443, 9.709], [-0.08, -0.007, 9.715], [-1.884, -4.079, 9.644], [-5.794, -4.077, 9.694], [-5.863, -9.583, 9.708], [-9.708, -9.593, 9.7], [-7.377, -6.852, 11.537], [-4.258, -1.49, 11.59], [-2.212, -2.76, 11.599], [-8.134, -1.238, 11.731], [-6.295, -2.86, 11.714], [-9.083, -8.492, 11.725], [-5.57, -8.353, 11.755], [-3.375, -6.755, 12.037], [-7.154, -5.078, 13.369], [-8.127, -10.617, 13.379], [-5.201, -10.4, 13.539], [-2.306, -4.548, 13.626], [-6.397, 0.018, 16.556], [-2.474, -2.186, 16.537], [-6.35, -8.727, 16.528], [-2.505, -6.571, 16.576], [-6.341, -4.291, 16.63], [-7.676, -2.133, 18.094], [-3.785, 0.02, 17.994], [-3.802, -8.758, 18.065], [-7.646, -6.531, 18.025], [-3.733, -4.355, 18.071], [-1.224, 0.03, 20.325], [-8.96, -8.752, 20.345], [-5.11, -6.562, 20.363], [-8.957, -4.354, 20.369], [-5.101, -2.174, 20.349], [-6.37, -4.359, 21.863], [-2.52, -2.15, 21.812], [-6.393, 0.01, 21.833], [-6.397, -8.754, 21.842], [-2.515, -6.567, 21.827]]}}, {"contact_face": "(10-11)", "contact_strains_percent": [0.9, -4.8], "area_angstrom2": 84.7, "formula": "Al52P52Sb37", "electron_barrier_eV": 0.77, "hole_barrier_eV": 1.49, "interface_energy_J_per_m2": 0.79, "rough_electron_barriers_at_the_semiconductors_upper_and_lower_faces_from_the_field_in_its_middle_eV": [0.53, 1.0], "k_mesh": [4, 2, 1], "largest_force_eV_per_angstrom": 0.117, "relaxation_settled": true, "thickest_mixed_layer_angstrom": 0.0, "contact_atoms": 37, "contact_atoms_over_3.6_angstrom_from_the_semiconductors": 23, "structure_from_the_learned_potential": {"lattice_angstrom": [[-7.738, 0.0, 0.0], [-3.869, -10.944, 0.0], [-1.349, 2.977, 40.63]], "species": ["Sb", "Sb", "Sb", "Sb", "Sb", "Sb", "Sb", "Sb", "P", "Al", "Al", "Al", "Al", "P", "P", "P", "P", "P", "P", "Al", "P", "Al", "Al", "Al", "Al", "Al", "Al", "Al", "P", "P", "P", "P", "Al", "P", "Al", "P", "Al", "P", "Al", "P", "Al", "P", "Al", "P", "Al", "P", "Al", "P", "Al", "P", "Al", "P", "Al", "P", "Al", "P", "Al", "P", "Al", "P", "Al", "P", "Al", "P", "Al", "P", "Al", "P", "Al", "P", "Al", "P", "Al", "P", "Al", "P", "Al", "P", "Al", "P", "Al", "P", "Al", "P", "Al", "P", "Al", "P", "P", "P", "P", "P", "Al", "Al", "Al", "Al", "Al", "Al", "Al", "P", "P", "Al", "P", "P", "P", "P", "Al", "Al", "P", "Al", "Al", "P", "Sb", "Sb", "Sb", "Sb", "Sb", "Sb", "Sb", "Sb", "Sb", "Sb", "Sb", "Sb", "Sb", "Sb", "Sb", "Sb", "Sb", "Sb", "Sb", "Sb", "Sb", "Sb", "Sb", "Sb", "Sb", "Sb", "Sb", "Sb", "Sb"], "cartesian_positions_angstrom": [[-7.982, -2.718, -15.397], [-5.7, -3.988, -14.086], [-9.593, -9.271, -14.039], [-5.822, -9.249, -14.025], [-3.838, -0.417, -13.98], [-7.722, -6.046, -13.883], [-2.214, -4.224, -13.9], [-7.734, -0.244, -13.717], [-3.841, -6.673, -11.796], [-5.808, -2.783, -11.658], [-1.952, -2.807, -11.618], [-5.671, -8.124, -11.564], [-9.755, -8.131, -11.576], [-3.872, -1.377, -11.584], [-7.751, -1.422, -11.47], [-7.711, -6.894, -11.488], [-5.768, -4.104, -9.696], [-5.784, -9.559, -9.68], [-9.681, -9.564, -9.687], [-3.858, -5.537, -9.748], [-1.95, -4.11, -9.657], [-3.863, 0.049, -9.678], [-7.726, -5.414, -9.644], [-7.736, 0.025, -9.595], [-5.784, -2.737, -7.751], [-5.793, -8.197, -7.732], [-9.675, -8.196, -7.738], [-1.941, -2.733, -7.731], [-3.863, -1.349, -7.757], [-3.866, -6.833, -7.752], [-7.733, -6.834, -7.743], [-7.731, -1.385, -7.712], [-7.735, -5.467, -5.801], [-9.669, -9.573, -5.808], [-3.868, -5.476, -5.809], [-5.801, -9.576, -5.806], [-3.868, 0.004, -5.802], [-5.797, -4.101, -5.813], [0.004, 0.005, -5.79], [-1.936, -4.104, -5.803], [-5.804, -2.736, -3.869], [-7.738, -6.84, -3.869], [-1.935, -2.736, -3.869], [-3.869, -6.84, -3.869], [-5.804, -8.208, -3.869], [-3.869, -1.368, -3.869], [-9.673, -8.208, -3.869], [-7.738, -1.368, -3.869], [-3.869, 0.0, -1.935], [-5.804, -4.104, -1.935], [0.0, 0.0, -1.935], [-1.935, -4.104, -1.935], [-3.869, -5.472, -1.935], [-5.804, -9.576, -1.935], [-7.738, -5.472, -1.935], [-9.673, -9.576, -1.935], [-5.804, -8.208, 0.0], [-3.869, -1.368, 0.0], [-9.673, -8.208, 0.0], [-7.738, -1.368, 0.0], [-1.935, -2.736, 0.0], [-3.869, -6.84, 0.0], [-5.804, -2.736, 0.0], [-7.738, -6.84, 0.0], [-3.869, -5.472, 1.935], [-5.804, -9.576, 1.935], [-7.738, -5.472, 1.935], [-9.673, -9.576, 1.935], [0.0, 0.0, 1.935], [-1.935, -4.104, 1.935], [-3.869, 0.0, 1.935], [-5.804, -4.104, 1.935], [-1.935, -2.736, 3.869], [-3.869, -6.84, 3.869], [-5.804, -2.736, 3.869], [-7.738, -6.84, 3.869], [-9.673, -8.208, 3.869], [-7.738, -1.368, 3.869], [-5.804, -8.208, 3.869], [-3.869, -1.368, 3.869], [-0.003, -0.01, 5.808], [-1.938, -4.108, 5.813], [-3.872, -0.004, 5.804], [-5.806, -4.11, 5.806], [-7.743, -5.471, 5.793], [-9.679, -9.584, 5.804], [-3.872, -5.471, 5.799], [-5.803, -9.585, 5.799], [-7.747, -6.868, 7.723], [-7.742, -1.372, 7.751], [-3.873, -1.376, 7.749], [-3.876, -6.835, 7.757], [-9.693, -8.217, 7.724], [-5.816, -2.733, 7.727], [-5.8, -8.214, 7.715], [-1.931, -2.736, 7.741], [-7.74, -5.449, 9.596], [-3.88, -5.41, 9.651], [-3.882, 0.025, 9.655], [-9.716, -9.614, 9.658], [-5.788, -9.615, 9.638], [-7.756, -0.113, 9.757], [-5.83, -4.094, 9.677], [-1.924, -4.104, 9.697], [-3.891, -1.464, 11.506], [-7.716, -6.883, 11.516], [-9.691, -8.182, 11.494], [-5.762, -8.232, 11.507], [-3.875, -6.82, 11.59], [-5.946, -2.689, 11.577], [-1.85, -2.71, 11.614], [-7.771, -1.235, 11.81], [-7.741, -5.728, 13.807], [-9.494, -9.36, 13.921], [-3.888, -0.712, 13.937], [-5.732, -9.644, 13.844], [-3.924, -5.927, 14.025], [-5.778, -3.788, 14.043], [-2.046, -3.835, 14.094], [-7.471, -8.136, 15.589], [-3.67, -10.477, 15.702], [-4.848, -3.875, 17.851], [-8.744, -5.954, 17.856], [-4.655, -8.41, 17.64], [-8.659, -10.45, 17.784], [-1.005, -1.796, 17.874], [-2.379, -3.888, 19.406], [-6.235, -5.941, 19.355], [-9.92, -8.267, 19.249], [-6.047, -10.456, 19.252], [-6.162, -1.704, 19.303], [-3.499, -6.046, 21.562], [-7.457, -8.307, 21.566], [-3.589, -10.441, 21.531], [-3.626, -1.671, 21.595], [-7.282, -4.07, 21.488], [-8.715, -6.114, 23.055], [-4.866, -8.248, 23.01], [-8.792, -10.433, 23.09], [-1.051, -1.682, 22.962], [-4.821, -3.924, 23.077]]}, "structure_relaxed_in_r2scan": {"lattice_angstrom": [[-7.738, 0.0, 0.0], [-3.869, -10.944, 0.0], [-1.378, 3.01, 40.649]], "species": ["Sb", "Sb", "Sb", "Sb", "Sb", "Sb", "Sb", "Sb", "P", "Al", "Al", "Al", "Al", "P", "P", "P", "P", "P", "P", "Al", "P", "Al", "Al", "Al", "Al", "Al", "Al", "Al", "P", "P", "P", "P", "Al", "P", "Al", "P", "Al", "P", "Al", "P", "Al", "P", "Al", "P", "Al", "P", "Al", "P", "Al", "P", "Al", "P", "Al", "P", "Al", "P", "Al", "P", "Al", "P", "Al", "P", "Al", "P", "Al", "P", "Al", "P", "Al", "P", "Al", "P", "Al", "P", "Al", "P", "Al", "P", "Al", "P", "Al", "P", "Al", "P", "Al", "P", "Al", "P", "P", "P", "P", "P", "Al", "Al", "Al", "Al", "Al", "Al", "Al", "P", "P", "Al", "P", "P", "P", "P", "Al", "Al", "P", "Al", "Al", "P", "Sb", "Sb", "Sb", "Sb", "Sb", "Sb", "Sb", "Sb", "Sb", "Sb", "Sb", "Sb", "Sb", "Sb", "Sb", "Sb", "Sb", "Sb", "Sb", "Sb", "Sb", "Sb", "Sb", "Sb", "Sb", "Sb", "Sb", "Sb", "Sb"], "cartesian_positions_angstrom": [[-7.99, -2.746, -15.396], [-5.7, -3.994, -14.113], [-9.62, -9.279, -14.054], [-5.827, -9.242, -14.026], [-3.841, -0.394, -13.972], [-7.723, -6.028, -13.874], [-2.236, -4.259, -13.917], [-7.751, -0.25, -13.73], [-3.846, -6.686, -11.782], [-5.808, -2.783, -11.672], [-1.951, -2.813, -11.638], [-5.68, -8.126, -11.564], [-9.756, -8.134, -11.584], [-3.868, -1.383, -11.597], [-7.754, -1.427, -11.485], [-7.716, -6.899, -11.493], [-5.77, -4.105, -9.699], [-5.786, -9.563, -9.677], [-9.678, -9.566, -9.688], [-3.86, -5.538, -9.755], [-1.953, -4.11, -9.663], [-3.862, 0.039, -9.694], [-7.729, -5.419, -9.66], [-7.736, 0.022, -9.614], [-5.787, -2.737, -7.763], [-5.796, -8.199, -7.74], [-9.674, -8.198, -7.749], [-1.94, -2.732, -7.745], [-3.864, -1.351, -7.76], [-3.867, -6.832, -7.75], [-7.734, -6.832, -7.744], [-7.731, -1.381, -7.718], [-7.735, -5.468, -5.81], [-9.669, -9.57, -5.806], [-3.868, -5.474, -5.815], [-5.803, -9.574, -5.803], [-3.868, 0.002, -5.812], [-5.798, -4.098, -5.811], [0.005, 0.005, -5.801], [-1.936, -4.101, -5.803], [-5.804, -2.736, -3.869], [-7.738, -6.84, -3.869], [-1.935, -2.736, -3.869], [-3.869, -6.84, -3.869], [-5.804, -8.208, -3.869], [-3.869, -1.368, -3.869], [-9.673, -8.208, -3.869], [-7.738, -1.368, -3.869], [-3.869, 0.0, -1.935], [-5.804, -4.104, -1.935], [0.0, 0.0, -1.935], [-1.935, -4.104, -1.935], [-3.869, -5.472, -1.935], [-5.804, -9.576, -1.935], [-7.738, -5.472, -1.935], [-9.673, -9.576, -1.935], [-5.804, -8.208, 0.0], [-3.869, -1.368, 0.0], [-9.673, -8.208, 0.0], [-7.738, -1.368, 0.0], [-1.935, -2.736, 0.0], [-3.869, -6.84, 0.0], [-5.804, -2.736, 0.0], [-7.738, -6.84, 0.0], [-3.869, -5.472, 1.935], [-5.804, -9.576, 1.935], [-7.738, -5.472, 1.935], [-9.673, -9.576, 1.935], [0.0, 0.0, 1.935], [-1.935, -4.104, 1.935], [-3.869, 0.0, 1.935], [-5.804, -4.104, 1.935], [-1.935, -2.736, 3.869], [-3.869, -6.84, 3.869], [-5.804, -2.736, 3.869], [-7.738, -6.84, 3.869], [-9.673, -8.208, 3.869], [-7.738, -1.368, 3.869], [-5.804, -8.208, 3.869], [-3.869, -1.368, 3.869], [-0.006, -0.005, 5.807], [-1.94, -4.101, 5.813], [-3.872, -0.004, 5.81], [-5.806, -4.105, 5.806], [-7.744, -5.471, 5.799], [-9.68, -9.579, 5.808], [-3.872, -5.473, 5.806], [-5.806, -9.576, 5.807], [-7.751, -6.855, 7.73], [-7.745, -1.365, 7.743], [-3.874, -1.364, 7.76], [-3.879, -6.827, 7.761], [-9.694, -8.212, 7.74], [-5.816, -2.727, 7.732], [-5.806, -8.208, 7.738], [-1.934, -2.737, 7.753], [-7.734, -5.453, 9.627], [-3.887, -5.413, 9.672], [-3.892, 0.036, 9.683], [-9.721, -9.595, 9.672], [-5.79, -9.605, 9.66], [-7.756, -0.1, 9.755], [-5.829, -4.085, 9.671], [-1.928, -4.1, 9.703], [-3.916, -1.45, 11.518], [-7.694, -6.883, 11.532], [-9.684, -8.156, 11.519], [-5.751, -8.242, 11.56], [-3.876, -6.806, 11.606], [-5.957, -2.689, 11.584], [-1.865, -2.678, 11.613], [-7.773, -1.228, 11.783], [-7.818, -5.729, 13.844], [-9.46, -9.249, 13.983], [-3.933, -0.712, 13.942], [-5.685, -9.742, 13.903], [-3.878, -5.881, 14.017], [-5.817, -3.813, 14.046], [-2.062, -3.709, 14.109], [-7.363, -8.164, 15.636], [-3.549, -10.638, 15.658], [-4.871, -3.883, 17.819], [-8.747, -5.949, 17.837], [-4.61, -8.46, 17.566], [-8.612, -10.43, 17.737], [-1.003, -1.808, 17.84], [-2.414, -3.902, 19.413], [-6.194, -6.03, 19.259], [-9.898, -8.268, 19.203], [-5.998, -10.46, 19.211], [-6.164, -1.698, 19.261], [-3.52, -6.027, 21.566], [-7.476, -8.3, 21.615], [-3.601, -10.448, 21.591], [-3.632, -1.687, 21.618], [-7.285, -4.082, 21.46], [-8.728, -6.092, 23.061], [-4.883, -8.234, 23.049], [-8.784, -10.447, 23.129], [-1.037, -1.734, 22.974], [-4.834, -3.916, 23.111]]}}, {"contact_face": "(10-11)", "contact_strains_percent": [2.9, -2.8], "area_angstrom2": 105.9, "formula": "Al65P64Sb42", "electron_barrier_eV": 0.9, "hole_barrier_eV": 1.36, "interface_energy_J_per_m2": 0.87, "rough_electron_barriers_at_the_semiconductors_upper_and_lower_faces_from_the_field_in_its_middle_eV": [1.02, 0.78], "k_mesh": [4, 2, 1], "largest_force_eV_per_angstrom": 0.067, "relaxation_settled": true, "thickest_mixed_layer_angstrom": 0.0, "contact_atoms": 42, "contact_atoms_over_3.6_angstrom_from_the_semiconductors": 24, "structure_from_the_learned_potential": {"lattice_angstrom": [[-7.738, 5.472, 0.0], [-3.869, -10.944, 0.0], [-4.989, -1.206, 39.242]], "species": ["Sb", "Sb", "Sb", "Sb", "Sb", "Sb", "Sb", "Sb", "Sb", "Sb", "Al", "Al", "Al", "Al", "Al", "P", "P", "P", "P", "P", "P", "P", "P", "P", "P", "Al", "Al", "Al", "Al", "Al", "Al", "Al", "Al", "Al", "Al", "P", "P", "P", "P", "P", "Al", "P", "Al", "P", "Al", "P", "Al", "P", "Al", "P", "Al", "P", "Al", "P", "Al", "P", "Al", "P", "Al", "P", "Al", "P", "Al", "P", "Al", "P", "Al", "P", "Al", "P", "Al", "P", "Al", "P", "Al", "P", "Al", "P", "Al", "P", "Al", "P", "Al", "P", "Al", "P", "Al", "P", "Al", "P", "Al", "P", "Al", "P", "Al", "P", "Al", "P", "Al", "P", "Al", "P", "Al", "P", "Al", "P", "Al", "P", "Al", "P", "P", "P", "P", "P", "P", "Al", "Al", "Al", "Al", "Al", "Al", "Al", "Al", "Al", "P", "P", "Al", "P", "P", "P", "P", "P", "P", "Al", "Al", "Al", "Al", "Al", "P", "Sb", "Sb", "Sb", "Sb", "Sb", "Sb", "Sb", "Sb", "Sb", "Sb", "Sb", "Sb", "Sb", "Sb", "Sb", "Sb", "Sb", "Sb", "Sb", "Sb", "Sb", "Sb", "Sb", "Sb", "Sb", "Sb", "Sb", "Sb", "Sb", "Sb", "Sb", "Sb"], "cartesian_positions_angstrom": [[-1.915, -3.862, -14.082], [-5.801, 1.632, -14.074], [-9.69, -3.853, -14.088], [-5.739, -9.329, -14.075], [-5.759, -3.832, -14.053], [-3.845, -0.396, -13.996], [-7.712, -5.861, -14.04], [-7.717, -0.44, -14.019], [-3.859, -5.911, -13.953], [-7.717, 4.997, -13.982], [-5.79, -8.229, -11.616], [-1.918, -2.764, -11.617], [-5.796, -2.749, -11.602], [-5.797, 2.715, -11.61], [-9.665, -2.768, -11.615], [-3.852, -1.367, -11.588], [-7.727, -6.842, -11.611], [-3.855, -6.847, -11.54], [-7.734, -1.38, -11.573], [-7.728, 4.091, -11.539], [-5.798, -4.102, -9.672], [-5.795, 1.366, -9.677], [-1.927, 1.373, -9.676], [-1.926, -4.102, -9.674], [-9.662, -4.108, -9.676], [-3.858, 0.022, -9.667], [-7.729, -5.461, -9.681], [-7.731, 0.012, -9.664], [-3.861, -5.447, -9.642], [-7.732, 5.49, -9.645], [-5.797, 2.737, -7.734], [-5.8, -2.731, -7.732], [-9.664, -2.736, -7.733], [-1.928, -2.732, -7.732], [-5.8, -8.203, -7.732], [-3.863, -1.369, -7.748], [-7.733, -6.839, -7.751], [-3.862, -6.844, -7.735], [-7.733, -1.366, -7.74], [-7.731, 4.103, -7.732], [-3.866, -0.001, -5.801], [-5.8, -4.105, -5.808], [-7.735, -5.473, -5.802], [-5.799, 1.366, -5.808], [-7.735, 5.475, -5.794], [-1.932, -4.105, -5.807], [-3.866, -5.471, -5.795], [-1.932, 1.367, -5.808], [-7.736, 0.002, -5.797], [-9.668, -4.106, -5.807], [-5.804, -8.208, -3.869], [-3.869, -1.368, -3.869], [-5.804, -2.736, -3.869], [-7.738, -6.84, -3.869], [-9.673, -2.736, -3.869], [-7.738, 4.104, -3.869], [-1.935, -2.736, -3.869], [-3.869, -6.84, -3.869], [-5.804, 2.736, -3.869], [-7.738, -1.368, -3.869], [-3.869, -5.472, -1.935], [-1.935, 1.368, -1.935], [-3.869, 0.0, -1.935], [-5.804, -4.104, -1.935], [-7.738, 0.0, -1.935], [-9.673, -4.104, -1.935], [-7.738, 5.472, -1.935], [-1.935, -4.104, -1.935], [-7.738, -5.472, -1.935], [-5.804, 1.368, -1.935], [-1.935, -2.736, 0.0], [-3.869, -6.84, 0.0], [-5.804, -8.208, 0.0], [-3.869, -1.368, 0.0], [-5.804, 2.736, 0.0], [-7.738, -1.368, 0.0], [-9.673, -2.736, 0.0], [-7.738, 4.104, 0.0], [-5.804, -2.736, 0.0], [-7.738, -6.84, 0.0], [-7.738, 5.472, 1.935], [-1.935, -4.104, 1.935], [-3.869, -5.472, 1.935], [-1.935, 1.368, 1.935], [-7.738, -5.472, 1.935], [-5.804, 1.368, 1.935], [-7.738, 0.0, 1.935], [-9.673, -4.104, 1.935], [-3.869, 0.0, 1.935], [-5.804, -4.104, 1.935], [-9.673, -2.736, 3.869], [-7.738, 4.104, 3.869], [-1.935, -2.736, 3.869], [-3.869, -6.84, 3.869], [-5.804, -2.736, 3.869], [-7.738, -6.84, 3.869], [-5.804, 2.736, 3.869], [-7.738, -1.368, 3.869], [-5.804, -8.208, 3.869], [-3.869, -1.368, 3.869], [-7.742, -0.007, 5.817], [-9.674, -4.107, 5.796], [-7.735, 5.47, 5.799], [-1.936, -4.106, 5.801], [-3.873, -0.004, 5.806], [-5.814, -4.098, 5.813], [-7.744, -5.478, 5.802], [-5.806, 1.364, 5.816], [-3.879, -5.46, 5.786], [-1.936, 1.362, 5.806], [-3.88, -6.833, 7.707], [-7.757, -6.863, 7.736], [-7.73, 4.093, 7.729], [-3.866, -1.374, 7.746], [-7.753, -1.363, 7.763], [-9.678, -2.726, 7.72], [-1.924, -2.728, 7.727], [-5.808, -8.204, 7.734], [-5.825, -2.727, 7.754], [-5.821, 2.696, 7.781], [-3.856, -5.406, 9.588], [-7.757, -5.426, 9.615], [-7.734, 5.458, 9.655], [-3.858, 0.02, 9.663], [-1.894, -4.087, 9.659], [-9.694, -4.097, 9.647], [-7.793, -0.13, 9.807], [-1.905, 1.377, 9.684], [-5.851, 1.283, 9.72], [-5.819, -4.072, 9.714], [-7.741, -6.936, 11.45], [-3.8, -6.754, 11.509], [-3.964, -1.402, 11.564], [-5.731, -8.132, 11.579], [-9.707, -2.798, 11.64], [-6.012, -2.643, 11.638], [-2.272, -3.045, 11.751], [-5.709, 2.529, 11.73], [-7.88, -1.298, 11.86], [-7.8, 4.11, 11.951], [-3.152, -5.12, 13.42], [-10.552, -4.666, 13.597], [-7.637, -6.202, 13.868], [-3.556, -0.442, 13.916], [-5.762, -4.031, 13.938], [-5.974, 1.056, 14.031], [-5.709, -9.02, 14.094], [-8.744, 0.568, 16.576], [-4.856, -2.241, 16.658], [-4.832, -6.745, 16.61], [-0.952, -0.381, 16.652], [-8.766, -3.909, 16.589], [-4.89, 2.287, 16.607], [-3.493, -0.082, 18.092], [-7.418, 2.675, 18.056], [-7.433, -1.771, 18.046], [-7.408, -6.291, 17.958], [-3.522, -4.599, 18.078], [-3.557, -9.129, 18.078], [-10.045, -1.357, 20.344], [-6.231, -4.132, 20.301], [-6.193, -8.671, 20.304], [-2.346, -2.252, 20.305], [-10.059, -5.914, 20.311], [-6.213, 0.489, 20.301], [-4.91, -1.906, 21.691], [-8.729, 0.808, 21.79], [-8.741, -3.781, 21.796], [-4.872, 2.643, 21.738], [-4.901, -6.475, 21.731], [-1.007, -0.114, 21.762]]}, "structure_relaxed_in_r2scan": {"lattice_angstrom": [[-7.738, 5.472, 0.0], [-3.869, -10.944, 0.0], [-4.963, -1.178, 39.235]], "species": ["Sb", "Sb", "Sb", "Sb", "Sb", "Sb", "Sb", "Sb", "Sb", "Sb", "Al", "Al", "Al", "Al", "Al", "P", "P", "P", "P", "P", "P", "P", "P", "P", "P", "Al", "Al", "Al", "Al", "Al", "Al", "Al", "Al", "Al", "Al", "P", "P", "P", "P", "P", "Al", "P", "Al", "P", "Al", "P", "Al", "P", "Al", "P", "Al", "P", "Al", "P", "Al", "P", "Al", "P", "Al", "P", "Al", "P", "Al", "P", "Al", "P", "Al", "P", "Al", "P", "Al", "P", "Al", "P", "Al", "P", "Al", "P", "Al", "P", "Al", "P", "Al", "P", "Al", "P", "Al", "P", "Al", "P", "Al", "P", "Al", "P", "Al", "P", "Al", "P", "Al", "P", "Al", "P", "Al", "P", "Al", "P", "Al", "P", "Al", "P", "P", "P", "P", "P", "P", "Al", "Al", "Al", "Al", "Al", "Al", "Al", "Al", "Al", "P", "P", "Al", "P", "P", "P", "P", "P", "P", "Al", "Al", "Al", "Al", "Al", "P", "Sb", "Sb", "Sb", "Sb", "Sb", "Sb", "Sb", "Sb", "Sb", "Sb", "Sb", "Sb", "Sb", "Sb", "Sb", "Sb", "Sb", "Sb", "Sb", "Sb", "Sb", "Sb", "Sb", "Sb", "Sb", "Sb", "Sb", "Sb", "Sb", "Sb", "Sb", "Sb"], "cartesian_positions_angstrom": [[-1.92, -3.873, -14.096], [-5.806, 1.614, -14.083], [-9.697, -3.875, -14.095], [-5.757, -9.352, -14.083], [-5.776, -3.844, -14.065], [-3.853, -0.395, -13.977], [-7.715, -5.86, -14.021], [-7.721, -0.432, -14.013], [-3.862, -5.884, -13.94], [-7.724, 5.004, -13.958], [-5.794, -8.234, -11.63], [-1.921, -2.77, -11.629], [-5.798, -2.753, -11.613], [-5.796, 2.707, -11.621], [-9.664, -2.77, -11.628], [-3.854, -1.379, -11.587], [-7.73, -6.848, -11.612], [-3.859, -6.858, -11.551], [-7.735, -1.383, -11.581], [-7.73, 4.078, -11.538], [-5.797, -4.104, -9.675], [-5.794, 1.364, -9.677], [-1.928, 1.373, -9.679], [-1.929, -4.104, -9.676], [-9.664, -4.107, -9.679], [-3.858, 0.014, -9.675], [-7.73, -5.463, -9.69], [-7.734, 0.011, -9.676], [-3.862, -5.456, -9.656], [-7.733, 5.489, -9.655], [-5.798, 2.738, -7.744], [-5.802, -2.733, -7.742], [-9.665, -2.734, -7.744], [-1.929, -2.732, -7.742], [-5.801, -8.204, -7.742], [-3.865, -1.368, -7.749], [-7.734, -6.837, -7.754], [-3.864, -6.842, -7.737], [-7.733, -1.364, -7.744], [-7.733, 4.104, -7.734], [-3.866, -0.001, -5.807], [-5.801, -4.103, -5.808], [-7.736, -5.473, -5.809], [-5.8, 1.369, -5.808], [-7.735, 5.474, -5.801], [-1.933, -4.103, -5.808], [-3.866, -5.472, -5.802], [-1.933, 1.369, -5.808], [-7.736, 0.001, -5.805], [-9.67, -4.103, -5.809], [-5.804, -8.208, -3.869], [-3.869, -1.368, -3.869], [-5.804, -2.736, -3.869], [-7.738, -6.84, -3.869], [-9.673, -2.736, -3.869], [-7.738, 4.104, -3.869], [-1.935, -2.736, -3.869], [-3.869, -6.84, -3.869], [-5.804, 2.736, -3.869], [-7.738, -1.368, -3.869], [-3.869, -5.472, -1.935], [-1.935, 1.368, -1.935], [-3.869, 0.0, -1.935], [-5.804, -4.104, -1.935], [-7.738, 0.0, -1.935], [-9.673, -4.104, -1.935], [-7.738, 5.472, -1.935], [-1.935, -4.104, -1.935], [-7.738, -5.472, -1.935], [-5.804, 1.368, -1.935], [-1.935, -2.736, 0.0], [-3.869, -6.84, 0.0], [-5.804, -8.208, 0.0], [-3.869, -1.368, 0.0], [-5.804, 2.736, 0.0], [-7.738, -1.368, 0.0], [-9.673, -2.736, 0.0], [-7.738, 4.104, 0.0], [-5.804, -2.736, 0.0], [-7.738, -6.84, 0.0], [-7.738, 5.472, 1.935], [-1.935, -4.104, 1.935], [-3.869, -5.472, 1.935], [-1.935, 1.368, 1.935], [-7.738, -5.472, 1.935], [-5.804, 1.368, 1.935], [-7.738, 0.0, 1.935], [-9.673, -4.104, 1.935], [-3.869, 0.0, 1.935], [-5.804, -4.104, 1.935], [-9.673, -2.736, 3.869], [-7.738, 4.104, 3.869], [-1.935, -2.736, 3.869], [-3.869, -6.84, 3.869], [-5.804, -2.736, 3.869], [-7.738, -6.84, 3.869], [-5.804, 2.736, 3.869], [-7.738, -1.368, 3.869], [-5.804, -8.208, 3.869], [-3.869, -1.368, 3.869], [-7.742, -0.005, 5.822], [-9.675, -4.104, 5.799], [-7.736, 5.472, 5.804], [-1.936, -4.102, 5.804], [-3.874, -0.003, 5.811], [-5.812, -4.097, 5.816], [-7.744, -5.476, 5.808], [-5.808, 1.367, 5.819], [-3.876, -5.461, 5.793], [-1.936, 1.365, 5.81], [-3.879, -6.834, 7.714], [-7.757, -6.858, 7.742], [-7.733, 4.095, 7.732], [-3.869, -1.37, 7.75], [-7.752, -1.361, 7.768], [-9.677, -2.729, 7.729], [-1.93, -2.726, 7.739], [-5.808, -8.202, 7.744], [-5.824, -2.729, 7.762], [-5.82, 2.702, 7.789], [-3.857, -5.421, 9.61], [-7.754, -5.437, 9.633], [-7.739, 5.467, 9.653], [-3.859, 0.024, 9.669], [-1.899, -4.098, 9.658], [-9.689, -4.098, 9.656], [-7.788, -0.122, 9.809], [-1.908, 1.383, 9.693], [-5.848, 1.289, 9.721], [-5.818, -4.081, 9.711], [-7.732, -6.946, 11.471], [-3.797, -6.76, 11.534], [-3.962, -1.415, 11.546], [-5.724, -8.151, 11.61], [-9.686, -2.791, 11.641], [-6.001, -2.66, 11.636], [-2.272, -3.048, 11.742], [-5.691, 2.521, 11.737], [-7.862, -1.288, 11.855], [-7.788, 4.122, 11.958], [-3.17, -5.132, 13.423], [-10.495, -4.684, 13.612], [-7.657, -6.163, 13.86], [-3.554, -0.515, 13.904], [-5.794, -4.026, 13.956], [-5.954, 1.014, 14.044], [-5.685, -9.111, 14.135], [-8.719, 0.562, 16.537], [-4.819, -2.2, 16.607], [-4.827, -6.703, 16.544], [-0.94, -0.363, 16.601], [-8.762, -3.867, 16.529], [-4.851, 2.279, 16.559], [-3.456, -0.108, 18.105], [-7.36, 2.626, 18.012], [-7.41, -1.779, 18.011], [-7.396, -6.303, 17.87], [-3.498, -4.605, 18.055], [-3.535, -9.146, 18.045], [-10.076, -1.33, 20.377], [-6.26, -4.091, 20.314], [-6.22, -8.619, 20.319], [-2.397, -2.198, 20.332], [-10.098, -5.864, 20.345], [-6.24, 0.548, 20.291], [-4.941, -1.912, 21.72], [-8.749, 0.828, 21.802], [-8.765, -3.764, 21.843], [-4.892, 2.652, 21.768], [-4.917, -6.462, 21.77], [-1.039, -0.086, 21.797]]}}], "notes_on_the_results": {"notes": ["the search could add or remove atoms at the chemical potentials given, as if from a reservoir, and the interface energy includes what that gained; had the two crystals been their only source, with pure elements left over, the same cells would give 0.81 J/m², or less if those elements reacted in turn"]}, "run_times": ["structure search with the learned potential PET-MAD, 6 runs (136 to 171 atoms): 432 to 784 s each on 16 vCPUs (AMD EPYC, Intel Xeon).", "r²SCAN relaxation in our DFT code, 4 runs (136 to 171 atoms): 140 to 202 s each on 16 vCPUs (AMD EPYC, Intel Xeon).", "r²SCAN single point in our DFT code (149 atoms): 450 s on 16 vCPUs (AMD EPYC).", "r²SCAN single point in our DFT code, 3 runs (136 to 171 atoms): 109 to 258 s each on 16 vCPUs (AMD EPYC, Intel Xeon)."]}